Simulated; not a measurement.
{"formula": "KCuZrTeS2", "space_group": "Cmcm", "property": "band gap", "method": {"name": "HSE06, without phonons or spin–orbit coupling, but for the values that name the coupling", "program": "dft", "known_error": "In our tests on nine compounds of Cu with an early transition metal, HSE06 was usually too wide, by 0.3 eV on average, and in two such oxides of Ag it was within 0.25."}, "notes": ["The change that spin–orbit coupling makes to the gap is from HSE06 made self-consistent with it.", "The remaining notes are on the crystal's structure and ground state.", "r²SCAN+rVV10 puts Cu's and Ag's filled d levels too high, so such a compound's gap is typically 0.6 to 1.1 eV too narrow, and can close."], "caution": "Some of these results are doubtful; see the notes after them.", "values": {"band_gap_eV": 0.34, "gap_type": "direct", "valence_top_at": "Γ", "conduction_bottom_at": "Γ", "least_direct_gap_eV": 0.34, "band_gap_with_spin_orbit_eV": 0.3, "least_direct_gap_with_spin_orbit_eV": 0.3}, "structure": {"cell": {"a": 3.822, "b": 15.226, "c": 10.348}, "sites": [["K", "4c", 0, 0.2182, 0.25], ["Cu", "4c", 0, 0.5218, 0.25], ["Zr", "4a", 0, 0, 0], ["Te", "4c", 0, 0.9078, 0.25], ["S", "8f", 0, 0.3946, 0.5684]], "relaxed_in": "r²SCAN+rVV10", "starting_structure": "a calculated one from the Open Quantum Materials Database"}, "ground_state": {"method": "r²SCAN+rVV10", "program": "dft", "energy_above_hull_meV_per_atom": 37, "band_gap_eV": 0.0, "band_gap_with_spin_orbit_eV": 0.0, "magnetic_order": "none"}, "notes_on_the_results": {"notes": ["In so narrow a gap the coupling may have inverted the bands, which this calculation doesn't check."]}, "run_times": {"this_property": ["HSE06 single point with band energies, 7 runs (12 atoms): from 18 s (20 k-points, bands at 5 k-points) to 70 s (48 k-points, bands at 4 k-points) on 16 vCPUs (Intel Xeon), summing to 5.1 min.", "HSE06 single point, 3 runs (12 atoms): from 13 s (20 k-points) to 37 s (48 k-points) on 16 vCPUs (Intel Xeon), summing to 72 s.", "HSE06+SOC single point with band energies, 2 runs (12 atoms, 48 k-points): 3.4 min (bands at 1 k-point) and 3.8 min (bands at 4 k-points) on 32 vCPUs (Intel Xeon).", "Together these used 5.5 vCPU-hours."]}}